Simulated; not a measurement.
{"formula": "FePO4", "space_group": "Pnma", "property": "electric field gradients and quadrupole couplings", "method": {"name": "r²SCAN+U (U = 2.5 eV on Fe)", "program": "dft", "known_error": "In our tests on 74 crystals, none a known magnet or with a U, 83 quadrupole couplings lay typically 10% from the measured ones, but small ones can be far off, and in four salts with nearly degenerate d orbitals Fe's Mössbauer splittings were mostly 1.6 to 3 times too large."}, "notes": ["The gradients are for atoms at rest. Vzz is the tensor's principal value of largest size. A coupling is the size of eQVzz/h, for the isotope's tabulated quadrupole moment Q (Stone, IAEA, INDC(NDS)-0833, 2021). A site's number counts its element's sites in the structure's order.", "The gradients are those of the magnetic state, whose order, uneven filling of the orbitals or slight distortion can give a site a gradient or an asymmetry that the structure's symmetry forbids. Where it makes a site's atoms differ, the largest is given. An NQR line leaves out the hyperfine field of that order, which would split it.", "The remaining notes are on the crystal's structure and ground state.", "A crystal with this formula and space group has been made, but this one began from another, predicted structure, and needn't have the same arrangement of atoms.", "In our tests on oxides, the gap in r²SCAN with a U missed measured ones by 0.5 eV on average, and was about as often too wide as too narrow.", "r²SCAN+U can choose the wrong magnetic order, or give one to a crystal that really has none."], "caution": "Some of these results are doubtful; see the notes after them.", "structure": {"cell": {"a": 8.643, "b": 6.509, "c": 4.721}, "sites": [["Fe", "4a", 0, 0, 0], ["P", "4c", 0.1767, 0.25, 0.4728], ["O", "4c", 0.1196, 0.25, 0.7844], ["O", "4c", 0.3575, 0.25, 0.4418], ["O", "8d", 0.1213, 0.0551, 0.3275]], "relaxed_in": "r²SCAN+U (U = 2.5 eV on Fe)", "starting_structure": "a calculated one from the Alexandria database"}, "values": {"sites": {"Fe": {"Vzz_1e21_V_per_m2": -11.2, "asymmetry": 0.6}, "P": {"Vzz_1e21_V_per_m2": 1.17, "asymmetry": 0.2}, "O1": {"Vzz_1e21_V_per_m2": 9.32, "asymmetry": 0.81, "Vzz_axis": "towards a neighbouring P", "isotope": "17O", "quadrupole_coupling_size_MHz": 5.77, "highest_NQR_line_MHz": 1.58}, "O2": {"Vzz_1e21_V_per_m2": 9.18, "asymmetry": 0.9, "Vzz_axis": "towards a neighbouring P", "isotope": "17O", "quadrupole_coupling_size_MHz": 5.68, "highest_NQR_line_MHz": 1.53}, "O3": {"Vzz_1e21_V_per_m2": 9.23, "asymmetry": 0.34, "Vzz_axis": "at 14° to its shortest bond (to P)", "isotope": "17O", "quadrupole_coupling_size_MHz": 5.71, "highest_NQR_line_MHz": 1.68}}}, "ground_state": {"method": "r²SCAN+U", "program": "dft", "energy_above_hull_meV_per_atom": 9, "magnetic_order": "antiferromagnetic"}, "notes_on_the_results": {"notes": ["By Löwdin's projections, O1's p orbital along the axis of Vzz holds 1.57 electrons, and the two across it 1.79 each on average; O2's p orbital along the axis of Vzz holds 1.58 electrons, and the two across it 1.79 each on average; O3's p orbital along the axis of Vzz holds 1.58 electrons, and the two across it 1.79 each on average. These counts move charge from anions to cations, so they compare only between sites with like neighbours, and to about 0.03 electron. In our tests such counts followed large changes of a gradient, but not always those of about 10%.", "Where the asymmetry is near 1, Vzz's sign and axis say little.", "The remaining notes are on the crystal's structure and ground state.", "The crystal lies 9 meV per atom above another structure of this formula, one from the Materials Project in space group P-1."]}, "run_times": {"this_property": ["r²SCAN+U single point with electric field gradients (24 atoms, 144 k-points, spin-polarised): 13 s on 16 vCPUs (AMD EPYC).", "r²SCAN+U single point (24 atoms, 144 k-points, spin-polarised): 17 s on 16 vCPUs (AMD EPYC).", "Together these used 8.0 vCPU-minutes."]}}